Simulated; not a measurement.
{"formula": "Y3Al2Ge4", "space_group": "P-1", "property": "plasma frequency and Fermi velocity", "method": {"name": "r²SCAN", "program": "The DFT code and BoltzTraP2 26.3.1", "known_error": "In our tests on 28 metals, its plasma frequencies missed the measured ones by 13% in the median and were mostly too high, most of all in the magnets Fe and FeSn, at 1.7 and 2.6 times the measured."}, "notes": ["BoltzTraP2 interpolated the bands from 1621 irreducible k-points. The sums over the Fermi surface are at 300 K, without spin–orbit coupling. The plasma frequency is Drude's, unscreened. All electrons are taken to have one mean free path λ, which isn't calculated. Correlations that make electrons heavier are left out."], "caution": "The crystal's structure or ground state is in some doubt; see the notes after the results.", "structure": {"cell": {"a": 4.086, "b": 6.029, "c": 8.502, "alpha": 99.56, "beta": 102.69, "gamma": 108.73}, "sites": [["Y", "1a", 0, 0, 0], ["Y", "2i", 0.0766, 0.4563, 0.6982], ["Al", "2i", 0.3382, 0.0264, 0.6678], ["Ge", "2i", 0.3215, 0.2318, 0.4079], ["Ge", "2i", 0.3587, 0.6449, 0.0626]], "relaxed_in": "r²SCAN", "starting_structure": "a calculated one from the Alexandria database"}, "values": {"plasma_frequency_eV": 3.22, "rms_fermi_velocity_1e5_m_per_s": 4.59, "resistivity_times_mean_free_path_1e-16_ohm_m2": 23.8, "lowest_plasma_frequency_eV": 2.58, "highest_plasma_frequency_eV": 3.9, "resistivity_times_mean_free_path_along_best_axis_1e-16_ohm_m2": 16.9, "resistivity_times_mean_free_path_along_worst_axis_1e-16_ohm_m2": 33.4}, "ground_state": {"method": "r²SCAN", "program": "dft", "energy_above_hull_meV_per_atom": 97, "magnetic_order": "none"}, "notes_on_the_results": {"notes": ["The plasma frequency is 3.90 eV at 24° from the normal to the ac plane, 3.03 at 20° from a and 2.58 at 13° from c, with a root mean square of 3.22. On their own k-mesh, these sums have 0.39 states per eV and atom at the Fermi level.", "The resistivity times λ is 16.9 × 10⁻¹⁶ Ω m² at 25° from the normal to the ac plane, 26.9 at 19° from [1−10] and 33.4 at 11° from c, with a harmonic mean of 23.8.", "The remaining notes are on the crystal's structure and ground state.", "Started from a learned potential's guess instead, DFT relaxes the crystal into another form, with space group C2/m and 21.96 Å³ per atom, which is 8 meV per atom lower.", "The crystal lies 97 meV per atom above another structure of this formula, one from Alexandria in space group C2/m."]}, "run_times": {"this_property": ["r²SCAN single point with band energies, 5 runs (9 atoms, 256 k-points): from 15 s (bands at 242 k-points) to 37 s (bands at 1,621 k-points) on 16 vCPUs, summing to 1.9 min.", "BoltzTraP2, band interpolation and Boltzmann transport, 3 runs (9 atoms, 4 bands): from 4 s (242 irreducible k-points) to 13 s (1,621 irreducible k-points) on 4 vCPUs (AMD EPYC), summing to 21 s.", "Together these used 31 vCPU-minutes."]}}